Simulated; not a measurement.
{"property": "capture of carriers at a defect's level", "host": "fluorite CaF₂", "formula": "CaF2", "space_group": "Fm-3m", "defect": "a vacancy of F", "symbol": "v_F", "level": "(0/-1)", "series": ["Capture at the levels of v_F in fluorite CaF₂", "Capture at the (0/-1) level of v_F in fluorite CaF₂, alone and with a neighbouring defect", "Capture at the (0/-1) level of defects on a site of F in fluorite CaF₂", "Capture at the (0/-1) level of a vacancy on an anion's site, in several hosts"], "method": "Every value is calculated by DFT, and not measured, in our plane-wave PAW DFT code. Each is under its method's name: the screened hybrid HSE06; DD-r²SCAN, which is r²SCAN with a share of 1/ε∞ = 0.456 of unscreened exact exchange; the middle-range hybrid HISS; or plain r²SCAN, whose gap is too narrow. The cell has 120 sites, on r²SCAN's lattice, with one mean-value k-point and smooth cutoffs centred on 510 eV (HSE06 and HISS) and 570 eV (DD-r²SCAN and r²SCAN). Each charge's start came from a search of many sites, shapes and spins in r²SCAN and HSE06, on an earlier build. HSE06 relaxed those starts. To find two states that a downhill path joins, one charge's structure is then given the other charge and relaxed. Each method relaxed both states at those spins, and followed each along the line through the minima, with closed shells kept unpolarised. Lower electronic states were searched for at both minima's structures, and not at the other points. The points take a looser SCF tolerance than the default, which moved a test's energy by under 0.2 meV. Where the carrier leaves its orbital on the defect, the difference of the two curves is extended as a straight line. Levels have Kumagai and Oba's correction (Phys. Rev. B 89, 195205), and count from that method's own band edges. The ions beyond the cell are added, as a second vibration that a point charge displaces, to the relaxation energies, Huang–Rhys factors, light, barriers and cross-sections. Cross-sections follow Alkauskas, Yan and Van de Walle (Phys. Rev. B 90, 075202), on each method's anharmonic curves. All take HSE06's electron–phonon coupling with the bands within 26 meV of the edge, uncorrected for the cell's charge, and a point charge's Sommerfeld factor at HSE06's harmonic mean mass. That analysis is by our own code. There is no spin–orbit coupling, dispersion term, vibrational entropy or narrowing of the gap by vibrations.", "lab_check": {"result": "This kind missed most of the marks that were set before it was compared with measurements. Only its levels passed. The figures are HSE06's, mostly for Si, Ge and GaN, and no gate oxide or silicon nitride was checked.", "levels": "Passed in HSE06 and DD-r²SCAN, and missed in the other two. 55 of 57 were found, and missed by 0.13 eV on average (10% of the gap), and by up to 0.67. DD-r²SCAN's missed by 0.13, HISS's by 0.18 and r²SCAN's by 0.28. Differences within a host missed by 0.14 eV, which is 90% of their mean size, though those over 0.2 eV had the right sign in 93% of pairs. The only three in oxides (Ga₂O₃ and ZnO) were all about 0.4 eV too shallow (34 to 71% of their depth). HSE06's gaps of GaN and AlN are 8% too narrow, and the other hybrids' 5 to 16% too wide. Oxides' gaps may be further off.", "relaxation_energies": "Missed. 20 were too large by 0.17 eV on average (53% of the measured mean), as an offset and not a factor, and the other hybrids' were larger still. In GaN about 0.07 eV of that comes from how the measured ones are defined. Changes within a host were good to 28%, and those over 0.1 eV had the right sign in 96% of pairs. Ten phonon energies were 37% too low, largely as they leave out the ions beyond the cell.", "light": "Missed. All 16 energies were too low, by 0.45 eV on average (17%; DD-r²SCAN's missed by 12% and HISS's by 11%) and by up to 1.3 in ZnO, though changes over 0.2 eV within a host all had the right sign. Ten widths in GaN were within 11% on average, but their order was unreliable.", "cross_sections": "Missed badly. 30 of 44 got a value. The 16 that release under three times their relaxation energy were off by a median factor of 10, and by up to 10⁵. The other 14 were off by a median factor of about 6,000, and by up to 10¹⁰ or more, nearly all too low, as were all 7 at attractive centres.", "barriers": "Missed. The cross-sections' own had a value for only 11, which missed by 0.02 eV on average, or as much as their size. Of the 16 classical barriers on the curves, 8 were under 0.1 eV, and the rest were 0.12 to 2.3 eV. So a high barrier or a small cross-section here doesn't show that the real capture is slow."}, "known_error": "A random sample, of 69 levels of 25 defects, was repeated in HSE06 in a cell about twice as large, at one k-point. In gaps over 2 eV the levels moved by 0.3% of the gap on average, the relaxation energies by 1.5% of their mean and the barriers by 5% of theirs. In narrower gaps those were 1.3%, 7% and 27%, the last mostly in a few cases. Cross-sections typically moved under twofold, but at worst by over 10⁵ (in Ge). By the later, fuller set of those repeats, about one in nine distances between the minima, and one in seven Huang–Rhys factors, moved by 10% or more. Searching 26 crossings in all coordinates changed their barriers by about 20% of their mean, and lowered 5 by over 0.1 eV. In a small cell, VASP's HSE06 repeated 172 sums of the two relaxation energies to 0.3% of their mean in the wider gaps, and to 0.5% in the narrower. In one more it ended in another electronic state, and was 55% higher. A barrier that rests on an extended curve is rough. Searching 61 defects again, with three times the random moves, found a lower state at 7 of their 183 stable charges (4%).", "definitions": "Q is the mass-weighted distance along the straight line from the higher charge's minimum (x = 0) to the lower's (x = 1). A charge's relaxation energy is its energy at the other's structure above its own minimum. Its phonon energy is from the cell's curvature along Q about that minimum, and its Huang–Rhys factor counts the phonons in its relaxation. A barrier on the curves is the least classical energy at which the two states meet, with the carrier at its band's edge. Tunnelling or a crossing off the line can make a real activation energy far lower, and a repulsive centre's field adds to it. Marcus's is (released − λ)²/4λ, for the mean relaxation energy λ, where the two are within twofold. A capture is inverted if it releases more than the final charge's relaxation energy. Light's energies are vertical ones, between the level and that band's edge. They're given where they lie in the gap and both charges keep the carrier on the defect, and don't show that it glows. A width is at half height, for a Gaussian. It takes one vibration along the line for all those in the cell, and so is narrower than they would give wherever soft and stiff ones both take part. A cross-section is for direct capture by many phonons alone, into one final structure, and is the coefficient over √(3kT/m), with the density-of-states mass. It leaves out capture through excited or hydrogen-like states, other vibrations, Auger capture and light, so a real one can be far larger. The carrier is taken to be in its band, though many oxides trap holes by themselves. A host's atom between the sites, with an empty site beside it, has sometimes just swung aside by about 1 Å, with its bonds whole. A small v is a vacancy.", "band_gap_eV": {"HSE06": 9.44, "DD-r²SCAN": 12.76, "HISS": 10.6, "r²SCAN": 8.03}, "level_above_valence_band_eV": {"HSE06": 8.55, "DD-r²SCAN": 11.06, "HISS": 9.57, "r²SCAN": 7.49}, "distance_between_the_minima_u½Å": {"HSE06": 2.12, "DD-r²SCAN": 2.13, "HISS": 2.14, "r²SCAN": 1.98}, "longest_move_of_an_atom_Å": {"HSE06": 0.13, "DD-r²SCAN": 0.13, "HISS": 0.13, "r²SCAN": 0.12}, "part_of_each_relaxation_energy_from_ions_beyond_the_cell_eV": 0.56, "states": [{"charge": 0, "net_spin_μB": 1, "structure_in_HSE06": "A 4-fold site of F is empty.", "relaxation_energy_eV": {"HSE06": 1.29, "DD-r²SCAN": 1.34, "HISS": 1.33, "r²SCAN": 1.19}, "phonon_energy_meV": {"HSE06": 36, "DD-r²SCAN": 38, "HISS": 37, "r²SCAN": 36}, "Huang_Rhys_factor": {"HSE06": 30.0, "DD-r²SCAN": 30.0, "HISS": 30.0, "r²SCAN": 27.0}}, {"charge": -1, "net_spin_μB": 0, "structure_in_HSE06": "A 4-fold site of F is empty.", "relaxation_energy_eV": {"HSE06": 1.19, "DD-r²SCAN": 1.29, "HISS": 1.25, "r²SCAN": 1.07}, "phonon_energy_meV": {"HSE06": 36, "DD-r²SCAN": 38, "HISS": 37, "r²SCAN": 35}, "Huang_Rhys_factor": {"HSE06": 27.0, "DD-r²SCAN": 29.0, "HISS": 28.0, "r²SCAN": 24.0}}], "electron_capture": {"reaction": "v_F(0) + e⁻ → v_F(-1)", "centre": "neutral", "energy_released_eV": {"HSE06": 0.89, "DD-r²SCAN": 1.71, "HISS": 1.02, "r²SCAN": 0.54}, "barrier_on_the_curves_eV": {"HSE06": 0.02, "DD-r²SCAN": 0.04, "HISS": 0.01, "r²SCAN": 0.07}, "Marcus's_barrier_eV": {"HSE06": 0.02, "DD-r²SCAN": 0.03, "HISS": 0.01, "r²SCAN": 0.08}, "emitted_light_eV": {"DD-r²SCAN": 0.42}, "absorbed_light_that_frees_the_carrier_eV": {"HSE06": 2.18, "DD-r²SCAN": 3.05, "HISS": 2.35, "r²SCAN": 1.73}, "doubts_on_the_cross_section": "A value over 7.8e-14 cm² passes what s-wave scattering allows at 300 K, so it only shows that the capture is very fast.", "direct_multiphonon_cross_section_at_300_K_cm²": {"HSE06": 6.1e-14, "DD-r²SCAN": 5.3e-14, "HISS": 8.4e-14, "r²SCAN": 8.2e-15}, "its_range_among_the_hybrids_in_decades": 0.2, "in_HSE06": {"coupling_eV_per_u½Å": 0.14, "coupling_taken_at": "v_F(-1)", "Sommerfeld_factor_at_300_K": 1.0, "coefficient_at_300_K_cm³_per_s": 9.6e-07, "cross_section_cm²": {"150 K": 8.5e-14, "450 K": 5e-14}, "its_activation_energy_near_300_K_eV": -0.01}}, "hole_capture": {"reaction": "v_F(-1) + h⁺ → v_F(0)", "centre": "attractive", "energy_released_eV": {"HSE06": 8.55, "DD-r²SCAN": 11.06, "HISS": 9.57, "r²SCAN": 7.49}, "barrier_on_the_curves_eV": {"HSE06": "over 2.5", "DD-r²SCAN": "over 2.5", "HISS": "over 2.5", "r²SCAN": "over 2.5"}, "Marcus's_barrier_eV": {"HSE06": "over 2.5", "DD-r²SCAN": "over 2.5", "HISS": "over 2.5", "r²SCAN": "over 2.5"}, "emitted_light_eV": {"HSE06": 7.26, "DD-r²SCAN": 9.72, "HISS": 8.24, "r²SCAN": 6.3}, "its_width_at_0_K_eV": {"HSE06": 0.58, "DD-r²SCAN": 0.59, "HISS": 0.59, "r²SCAN": 0.57}, "absorbed_light_that_frees_the_carrier_eV": {"DD-r²SCAN": 12.35}, "doubts_on_the_cross_section": "In HSE06 the capture releases over three times its relaxation energy, where one vibration gives far too little, and other routes usually take over. The coupling along the line is very weak, as it is where symmetry forbids it, so other vibrations, or a band just past the edge, may carry the capture. An attractive centre often captures much faster through its hydrogen-like states.", "direct_multiphonon_cross_section_at_300_K_cm²": {"HSE06": "under 1e-24", "DD-r²SCAN": "under 1e-24", "HISS": "under 1e-24", "r²SCAN": "under 1e-24"}, "in_HSE06": {"coupling_eV_per_u½Å": 0.0004, "coupling_taken_at": "v_F(0)", "Sommerfeld_factor_at_300_K": 31.0}}, "agreement_between_methods": {"the_level_lies": {"in the gap's upper half": "HSE06, DD-r²SCAN, HISS and r²SCAN"}, "the_lower_barrier_on_the_curves_is": {"the electron's": "HSE06, DD-r²SCAN, HISS and r²SCAN"}, "the_electron's_capture_is": {"not inverted": "HSE06, HISS and r²SCAN", "inverted": "DD-r²SCAN"}, "the_hole's_capture_is": {"inverted": "HSE06, DD-r²SCAN, HISS and r²SCAN"}, "range_of_λ_among_the_hybrids_as_percent_of_its_mean": 6}, "atoms_in_HSE06": {"orbital_that_takes_the_carrier": "By Löwdin's projections at x = 0.5 and one k-point, which can make like atoms differ, it has 21% on Ca2 (mostly s), 21% on Ca4 (mostly s), 21% on Ca3 (mostly s) and 21% on Ca1 (mostly s), and 1% on the half of the atoms that is furthest from the defect.", "bonds_and_near_distances_that_change_most_Å_from_0_to_-1": ["Ca3–Ca4 3.883 → 3.706", "Ca4–Ca1 3.883 → 3.707", "Ca2–Ca1 3.883 → 3.707", "F9–Ca4 2.350 → 2.465", "F8–Ca2 2.350 → 2.465", "F7–Ca1 2.349 → 2.464", "Ca3–F10 2.350 → 2.465", "Ca6–F3 2.365 → 2.291", "Ca5–F1 2.365 → 2.292"], "shortest_distances_between_a_vacancy's_neighbours_Å": ["Ca–Ca 3.88 → 3.71 (3.85 in the perfect crystal)", "Ca–Ca 3.88 → 3.71 (3.85 in the perfect crystal)", "Ca–Ca 3.88 → 3.71 (3.85 in the perfect crystal)", "Ca–Ca 3.88 → 3.71 (3.85 in the perfect crystal)", "Ca–Ca 3.88 → 3.71 (3.85 in the perfect crystal)", "Ca–Ca 3.88 → 3.71 (3.85 in the perfect crystal)"], "columns": "atom | place at x = 0, in Å from the defect's middle | move to x = 1, in Å | moments at x = 0 and 1, in μB | Bader charges likewise", "nearest_atoms": ["Ca1 | -1.37 1.37 -1.37 | 0.06 -0.06 0.06 | 0.18 0.00 | 1.65 1.58", "Ca2 | -1.37 -1.37 1.37 | 0.06 0.06 -0.06 | 0.18 0.00 | 1.65 1.58", "Ca3 | 1.37 -1.37 -1.37 | -0.06 0.06 0.06 | 0.19 0.00 | 1.65 1.58", "Ca4 | 1.37 1.37 1.37 | -0.06 -0.06 -0.06 | 0.19 0.00 | 1.65 1.58", "F1 | -2.70 0.00 0.00 | -0.13 0.00 0.00 | 0.03 0.00 | -0.88 -0.88", "F2 | 0.00 2.70 0.00 | 0.00 0.13 0.00 | 0.03 0.00 | -0.88 -0.88", "F3 | 0.00 0.00 -2.70 | 0.00 0.00 -0.12 | 0.03 0.00 | -0.88 -0.88", "F4 | 0.00 0.00 2.70 | 0.00 0.00 0.12 | 0.03 0.00 | -0.88 -0.88", "F5 | 0.00 -2.70 0.00 | 0.00 -0.12 0.00 | 0.03 0.00 | -0.88 -0.88", "F6 | 2.70 0.00 0.00 | 0.13 -0.01 -0.01 | 0.03 0.00 | -0.88 -0.88", "Ca5 | -4.08 1.36 1.36 | 0.00 0.00 0.00 | 0.01 0.00 | 1.71 1.71", "Ca6 | -1.36 -1.36 -4.08 | 0.00 0.00 0.00 | 0.01 0.00 | 1.71 1.71", "F7 | -2.73 2.73 -2.73 | -0.01 0.01 0.00 | 0.00 0.00 | -0.85 -0.86", "F8 | -2.73 -2.73 2.73 | -0.01 0.00 0.01 | 0.00 0.00 | -0.85 -0.86", "F9 | 2.73 2.73 2.73 | 0.00 0.01 0.01 | 0.00 0.00 | -0.85 -0.86", "F10 | 2.73 -2.73 -2.73 | 0.01 -0.01 -0.01 | 0.00 0.00 | -0.85 -0.86"], "Bader_electrons_on_no_atom_in_the_whole_cell": [0.44, 0.84]}, "curves_in_HSE06": {"columns": "x | Q in u½Å | the cell's energy in eV above its own minimum, of v_F(0) | of v_F(-1). Brackets mark a point that the curve leaves out, as one charge's electrons are changing their state there or before it, and a dash one that wasn't obtained.", "points": ["-2.18 | -4.63 | 2.299 | –", "-1.45 | -3.08 | 1.337 | (2.564)", "-0.93 | -1.97 | 0.588 | (1.861)", "-0.44 | -0.94 | 0.137 | 1.184", "0.00 | 0.00 | 0.000 | 0.624", "0.25 | 0.53 | 0.045 | 0.365", "0.50 | 1.06 | 0.180 | 0.167", "0.75 | 1.59 | 0.406 | 0.043", "1.00 | 2.12 | 0.724 | 0.000", "1.45 | 3.08 | 1.542 | 0.148", "1.91 | 4.05 | 2.673 | 0.607", "2.37 | 5.03 | 4.143 | 1.403", "2.86 | 6.06 | 6.029 | 2.603"]}, "host_crystal": {"primitive_cell_Å": ["2.7193 -2.7193 0.0000", "-2.7193 0.0000 -2.7193", "2.7193 2.7193 0.0000"], "supercell_matrix": [[-4, -3, -1], [-2, 2, 1], [-2, -3, -4]], "nearest_image_Å": 12.8, "means_over_directions_in_r²SCAN": {"optical_permittivity": 2.19, "static_permittivity": 7.24, "mean_longitudinal_optical_phonon_meV": 59}, "masses_of_one_band_and_valley_in_HSE06": {"electron": {"density_of_states": 0.55, "harmonic_mean": 0.55}, "hole": {"density_of_states": 3.4, "harmonic_mean": 1.9}}}, "run_times": ["HSE06 relaxation and search for lower electronic states in our DFT code, 3 runs (119 atoms): 16 to 20 s each on one H100.", "HSE06 in our DFT code: both charges' relaxations, the points of both curves, and the searches for lower electronic states (119 atoms): 114 s on one H100.", "HSE06 relaxation of the perfect supercell, and band edges in the primitive cell, in our DFT code (120 atoms): 10 s on one H100.", "HSE06 electron–phonon couplings with the band edges in our DFT code (119 atoms): 135 s on one H100.", "DD-r²SCAN in our DFT code: both charges' relaxations, the points of both curves, and the searches for lower electronic states (119 atoms): 208 s on one H100.", "DD-r²SCAN relaxation of the perfect supercell, and band edges in the primitive cell, in our DFT code (120 atoms): 18 s on one H100.", "HISS in our DFT code: both charges' relaxations, the points of both curves, and the searches for lower electronic states (119 atoms): 145 s on one H100.", "HISS relaxation of the perfect supercell, and band edges in the primitive cell, in our DFT code (120 atoms): 21 s on one H100.", "r²SCAN in our DFT code: both charges' relaxations, the points of both curves, and the searches for lower electronic states (119 atoms): 599 s on 32 vCPUs (AMD EPYC 9755).", "r²SCAN relaxation of the perfect supercell, and band edges in the primitive cell, in our DFT code (120 atoms): 43 s on 32 vCPUs (Intel Xeon)."]}